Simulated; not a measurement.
{"formula": "Rb2NaCeF6", "space_group": "I4/m", "property": "orbital make-up of the electronic states", "method": {"name": "r²SCAN+U (U = 1 eV on Ce), with Löwdin's projections of the states", "program": "dft", "known_error": "We haven't tested it with a U on an f shell, and without a U another choice of orbitals often changes a share by 10 to 60% of itself, and typically moves a centre by 0.1 eV, or by 0.3 for an early metal's d and 0.7 for a metal's p."}, "notes": ["The DFT code projects the states on free atoms' orbitals, made orthogonal by Löwdin's method, and our own script averages over energy, so counts and shares are approximate.", "A shell's centre is the mean energy of the middle 80% of its filled states, over all its element's atoms, and its marks are the means around their 10% and 90% points. Its count includes its share of the bonds, so a formally empty shell has one too.", "What a shell has below the lowest energy that is counted, as in the 2s bands of N, O and F, is left out, so its count can be short.", "Energies are from the valence-band top, and states are counted down to −12 eV, or −17 for Rb 4p. A shell may have gaps between its marks, so its centre is a mean and needn't be a level. Weight in a distant band can pull a mark far out, and the centre too.", "The U lowers the filled states of the shell that it acts on and raises the empty ones, so these figures depend on its size.", "The shares of the highest filled and the lowest empty state are means over any states that are degenerate with them. Those within 0.3 eV can differ, since a flatter band nearby can outweigh that state.", "The rest of the states lies in shells that aren't named, such as most elements' outer s, or in no orbital, as between the atoms. Most metals' empty p shells aren't projected on, so their neighbours' counts and shares take in part of that weight.", "The d shell of Ce is wide enough to take in part of the neighbours' states, so its weight in the filled states can be too high.", "These states are calculated without spin–orbit coupling, which would split Ce 4f and Rb 4p.", "The remaining notes are on the crystal's structure and ground state.", "In our tests on UO₂, CeO₂ and CeF₃, the gap in r²SCAN+U was about 1 to 3 eV too narrow (against the measured gaps in Chen and Kaltsoyannis, J. Phys. Chem. C 126, 11426, 2022; Lukens et al., Chemical Science, 2023; and Itoh et al., Journal of Luminescence, 2009).", "r²SCAN+U can choose the wrong magnetic order, or give one to a crystal that really has none."], "caution": "The crystal's structure or ground state is in some doubt; see the notes after the results.", "values": {"filled_shells": {"Rb 4p": {"electrons_per_atom": 6.0, "centre_eV": -11.74, "lower_mark_eV": -11.8, "upper_mark_eV": -11.7}, "Ce 5d": {"electrons_per_atom": 1.0, "centre_eV": -5.99, "lower_mark_eV": -7.5, "upper_mark_eV": -5.6}, "Ce 4f": {"electrons_per_atom": 1.2, "centre_eV": -0.54, "lower_mark_eV": -5.1, "upper_mark_eV": 0.0}, "F 2p": {"electrons_per_atom": 5.6, "centre_eV": -5.38, "lower_mark_eV": -6.1, "upper_mark_eV": -4.9}}, "shares_within_0.3_eV_of_the_valence_band_top_percent": {"Ce 4f": 100}, "shares_within_0.3_eV_of_the_conduction_band_bottom_percent": {"Ce 4f": 96, "F 2p": 3, "the rest": 1}, "shares_of_the_highest_filled_state_percent": {"Ce 4f": 100}, "shares_of_the_lowest_empty_state_percent": {"Ce 4f": 96, "F 2p": 2, "the rest": 1}, "other_spins_edge_below_the_valence_band_top_eV": 4.72, "other_spins_edge_above_the_conduction_band_bottom_eV": 0.21, "top_and_bottom_have_opposite_spins": false}, "structure": {"cell": {"a": 6.321, "c": 9.183}, "sites": [["Rb", "4d", 0, 0.5, 0.25], ["Na", "2a", 0, 0, 0], ["Ce", "2b", 0, 0, 0.5], ["F", "4e", 0, 0, 0.2503], ["F", "8h", 0.1957, 0.3039, 0]], "relaxed_in": "r²SCAN+U (U = 1 eV on Ce)", "starting_structure": "a guess, made by putting other elements into another crystal's structure, and relaxing or resizing it with learned potentials"}, "ground_state": {"method": "r²SCAN+U", "program": "dft", "energy_above_hull_meV_per_atom": 33, "magnetic_order": "ferromagnetic", "kind_of_order_is_decided_in_this_method": false}, "notes_on_the_results": {"notes": ["The highest energy at which Rb 4p holds most of the states is −11.63 eV, and the next band begins 5.00 eV above that.", "The remaining notes are on the crystal's structure and ground state.", "The magnetic order is undecided, since the lowest states are too close to rank with confidence.", "The electrons with a U may settle in several states, and this is the lowest that a search found in this cell."]}, "run_times": {"this_property": ["r²SCAN+U single point with density of states (10 atoms, 6×6×6 k-mesh, 12×12×12 k-mesh for the density of states, spin-polarised): 21 s on 16 vCPUs (AMD EPYC)."]}}